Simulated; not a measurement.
{"material": "amorphous Zr₆₁W₃₉", "nominal_atomic_percent": {"W": 39.0, "Zr": 61.0}, "how_its_cells_were_made": "The learned potential PET-MAD-S 1.6 cooled 6 melts of about 100 atoms (starting temperature 2400 to 2800 K) at 19 to 59 K/ps, with its pressure corrected to DFT's, to 45% of their starting temperature, and then to 300 K in a few ps. VASP, in r²SCAN at one k-point, without spin, then relaxed each glass's atoms and volume at 0 K. So fast a quench leaves more disorder than a real glass has, and the composition may really crystallise or unmix.", "cell": "Number 1 of 6. One cell's values scatter about the glass's.", "atoms_in_the_cell": {"W": 39, "Zr": 61}, "structure": {"method": "A learned potential's quench, relaxed in r²SCAN by VASP.", "cubic_cell_side_angstrom": 12.673, "positions_angstrom": {"W": [[2.56, 7.52, 12.65], [5.74, 5.61, 7.01], [8.41, 8.55, 1.54], [9.7, 12.37, 8.25], [10.31, 2.41, 9.21], [3.14, 0.73, 3.81], [1.9, 12.1, 1.54], [1.21, 1.92, 1.19], [10.57, 2.56, 4.62], [8.18, 1.13, 4.24], [4.44, 12.09, 1.7], [10.25, 6.4, 1.68], [1.2, 8.47, 4.14], [4.37, 4.35, 5.15], [5.61, 6.66, 4.53], [0.61, 2.81, 8.32], [2.45, 8.46, 10.16], [2.34, 11.05, 4.2], [4.97, 9.75, 9.2], [6.94, 9.12, 11.89], [9.34, 7.95, 11.68], [4.11, 8.94, 4.32], [12.17, 4.57, 10.18], [12.46, 10.24, 5.3], [5.75, 4.71, 2.48], [2.85, 1.28, 8.66], [11.93, 11.27, 7.52], [6.35, 3.11, 12.59], [5.06, 12.38, 9.39], [9.81, 0.29, 10.76], [0.19, 6.06, 3.66], [2.52, 5.83, 10.68], [6.39, 10.41, 1.6], [10.68, 5.22, 12.21], [7.96, 6.4, 3.13], [11.61, 1.51, 6.94], [4.76, 2.12, 10.39], [10.82, 9.32, 0.69], [2.92, 2.3, 5.94]], "Zr": [[4.09, 2.02, 0.9], [10.25, 0.98, 2.2], [7.72, 10.7, 9.63], [2.12, 3.12, 10.92], [0.95, 10.09, 12.05], [2.93, 9.5, 1.89], [7.9, 4.33, 8.03], [0.88, 6.2, 8.41], [5.55, 7.66, 1.73], [0.93, 4.92, 0.46], [8.34, 6.95, 6.22], [9.57, 9.62, 7.01], [3.11, 4.17, 8.02], [10.37, 7.07, 9.04], [10.5, 8.39, 3.8], [5.49, 4.7, 9.97], [2.62, 0.24, 11.58], [2.98, 6.44, 2.76], [8.83, 11.12, 12.66], [8.84, 2.24, 12.3], [7.28, 7.43, 9.25], [4.13, 4.91, 0.23], [4.02, 7.12, 8.44], [7.54, 5.91, 0.15], [0.29, 0.97, 3.84], [10.28, 5.35, 4.55], [12.4, 7.36, 11.31], [7.29, 9.02, 4.23], [11.77, 3.62, 2.28], [12.62, 0.3, 9.61], [11.92, 12.38, 0.06], [0.53, 3.93, 5.59], [9.05, 11.01, 2.94], [2.73, 6.5, 5.69], [4.23, 10.22, 11.89], [5.73, 8.93, 6.68], [8.84, 4.68, 10.45], [8.64, 3.7, 2.23], [0.06, 8.96, 8.68], [5.04, 7.34, 11.26], [5.71, 11.56, 4.18], [7.46, 1.41, 9.52], [4.18, 11.97, 6.68], [10.87, 4.42, 7.42], [12.03, 7.4, 6.18], [11.83, 2.53, 11.8], [1.35, 0.02, 6.55], [7.26, 11.97, 6.83], [10.29, 12.27, 5.28], [2.36, 11.12, 9.21], [6.14, 12.61, 11.92], [12.37, 10.7, 2.57], [7.13, 0.74, 1.81], [5.48, 2.12, 3.94], [10.78, 10.26, 10.32], [5.53, 2.28, 7.22], [8.73, 1.96, 6.74], [2.34, 9.33, 6.76], [0.19, 7.73, 1.56], [2.49, 3.56, 3.13], [7.41, 4.2, 5.02]]}}, "density": {"method": "The volume that VASP's r²SCAN gave after the learned potential's quench.", "known_error": "Against 31 measured amorphous metals it was 3% high on average, and its root-mean-square error in a change was 9%.", "g_per_cm3": 10.4}, "resistivity": {"method": "Calculated by the Kubo–Greenwood formula, in r²SCAN without spin, by our plane-wave PAW DFT code, at 500 eV on a shifted 3×3×3 mesh. The formula's delta function is broadened to a half-width of 0.1 eV at 1/e of its height. The conductivity is averaged over the axes. The structure is VASP's relaxed one, with no thermal motion, so the temperature enters only by the Fermi function. Spin–orbit coupling, localisation beyond the cell, and a real sample's impurities, voids and surfaces are left out.", "known_error": "It narrowly missed our bar on 93 measured amorphous metals with under 40% of Mn, Fe and Co. It was about 10% low on average, and the root-mean-square error of the logarithm was 26% (32% among films), against 53% for one constant. By a split made afterwards, the 71 that are based on transition metals give 21% against 28%, with 83% of clearly different pairs in the right order, where our bar is 85%. All ten that measure over 300 µΩ cm came out at 0.4 to 0.7 of that. Only one of the 93 held nitrogen, and none was a boride or phosphide of an early transition metal.", "at_300_k_microohm_cm": 138.0, "at_other_broadenings_microohm_cm": {"0.05 eV": 138.0, "0.2 eV": 138.0, "0.4 eV": 136.0}, "notes_on_the_results": {"cautions": ["Among the checked alloys that were calculated at 100 to 200 µΩ cm, one constant did as well as this method (22%), so a small difference from another such alloy may not be real."]}}, "density_of_states": {"method": "Our sums over the same levels, in r²SCAN without spin, by our plane-wave PAW DFT code, each broadened by exp(−x²/s²) with s = 0.15 eV, and counting both spins.", "known_error": "It wasn't checked against measurements. A measured Sommerfeld coefficient is larger than the bare one, by the electrons' coupling to vibrations and spins.", "at_the_fermi_level_per_ev_and_atom": 0.99}, "run_times": ["r²SCAN ground state and Kubo–Greenwood sums in our DFT code (100 atoms): 405 s on 16 vCPUs (AMD EPYC)."]}